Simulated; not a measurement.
{"formula": "Zn3Sb2", "space_group": "C2/m", "property": "Seebeck coefficient against doping and temperature", "of": {"carriers": "electrons"}, "method": {"name": "Boltzmann equation at a constant relaxation time, on r²SCAN's bands with spin–orbit coupling and without rVV10", "program": "Our DFT code and BoltzTraP2 26.3.1", "known_error": "In our tests on six undoped semimetals at 300 K, it had the wrong sign in four, and missed the measured coefficients by 9 to 177 μV/K. In later tests with our DFT code on ScAs and WSi₂, whose bands overlap by over 1 eV, it had the right signs, and missed their small coefficients by up to 7 μV/K. Our only test on a doped crystal whose bands overlap by over 0.1 eV in r²SCAN was Cu₃SbSe₄, which is really a semiconductor, and there it missed measured coefficients by up to 340 μV/K."}, "notes": ["BoltzTraP2 interpolated the bands from 640 k-points that symmetry leaves distinct, and misses further points near the edges by about 4 meV.", "Each mass is that of one parabolic band with as many electrons and the same conductivity or Seebeck coefficient. Those are of the electrons alone, and count the undoped crystal's own among them.", "The values without an axis are for grains of all orientations side by side. In so low a symmetry the axes are the conductivity's principal ones, which are found anew at each doping and temperature.", "While one sign of carrier conducts, the coefficient depends on how the relaxation time changes with energy, and not on its length. The second set of values has scattering in proportion to the density of states, which in doped crystals missed measurements by more, nearly always falling short, and sometimes had the wrong sign. Among undoped semimetals it had the measured sign in CoSi, NbP, NbAs, TaAs and ScAs, but on r²SCAN's bands not in Fe₂VAl.", "Doping only moves the Fermi level in the static crystal's bands, which is crude at 10²¹ per cm³. Phonon drag and polarons are left out, and whether the crystal can be so doped or so heated isn't calculated."], "caution": "Some of these results are doubtful; see the notes after them.", "values": {"net_doping_per_cm3": [1e+18, 1e+19, 1e+20, 1e+21], "seebeck_coefficient_microvolt_per_K": {"300 K": [-29, -37, -24, -46], "600 K": [-35, -41, -48, -75], "900 K": [-42, -47, -71, -96]}, "seebeck_coefficient_with_scattering_by_density_of_states_microvolt_per_K": {"300 K": [-65, -69, -15, 36], "600 K": [-82, -81, -26, 61], "900 K": [-76, -74, -34, 69]}, "seebeck_coefficient_by_axis_microvolt_per_K": {"best conducting": {"300 K": [-42, -49, -25, -35], "600 K": [-43, -48, -47, -57], "900 K": [-50, -54, -66, -75]}, "second": {"300 K": [-23, -31, -24, -53], "600 K": [-46, -50, -46, -89], "900 K": [-53, -56, -66, -113]}, "third": {"300 K": [37, 30, -16, -58], "600 K": [78, 69, -78, -89], "900 K": [58, 43, -147, -110]}}, "conductivity_over_relaxation_time_1e18_per_ohm_m_s": {"300 K": [8.8, 9.4, 20, 80], "600 K": [12, 12, 20, 76], "900 K": [14, 15, 20, 72]}, "conductivity_over_relaxation_time_by_axis_1e18_per_ohm_m_s": {"best conducting": {"300 K": [15, 16, 35, 100], "600 K": [20, 21, 35, 98], "900 K": [24, 25, 34, 95]}, "second": {"300 K": [9.8, 10, 24, 92], "600 K": [12, 13, 23, 85], "900 K": [15, 16, 22, 78]}, "third": {"300 K": [2.0, 1.9, 1.8, 46], "600 K": [2.5, 2.4, 2.3, 44], "900 K": [3.6, 3.5, 3.8, 43]}}, "undoped_seebeck_coefficient_microvolt_per_K": {"300 K": -28, "600 K": -35, "900 K": -42}, "undoped_seebeck_coefficient_with_scattering_by_density_of_states_microvolt_per_K": {"300 K": -64, "600 K": -82, "900 K": -76}, "undoped_seebeck_coefficient_by_axis_microvolt_per_K": {"best conducting": {"300 K": -41, "600 K": -43, "900 K": -50}, "second": {"300 K": -22, "600 K": -46, "900 K": -52}, "third": {"300 K": 38, "600 K": 79, "900 K": 59}}, "undoped_conductivity_over_relaxation_time_1e18_per_ohm_m_s": {"300 K": 8.8, "600 K": 12, "900 K": 14}, "undoped_conductivity_over_relaxation_time_by_axis_1e18_per_ohm_m_s": {"best conducting": {"300 K": 15, "600 K": 20, "900 K": 24}, "second": {"300 K": 9.7, "600 K": 12, "900 K": 15}, "third": {"300 K": 2.0, "600 K": 2.5, "900 K": 3.6}}, "undoped_carriers_of_each_sign_per_cm3": {"300 K": 1.9e+19, "600 K": 3.1e+19, "900 K": 4.9e+19}, "fermi_level_above_the_conduction_band_bottom_eV": {"300 K": [0.08, 0.09, 0.25, 0.63], "600 K": [0.09, 0.11, 0.24, 0.61], "900 K": [0.11, 0.12, 0.23, 0.57]}, "conductivity_mass_in_electron_masses": {"300 K": [0.091, 0.094, 0.14, 0.35], "600 K": [0.11, 0.11, 0.15, 0.37], "900 K": [0.14, 0.14, 0.17, 0.39]}, "seebeck_mass_in_electron_masses": {"300 K": [0.3, 0.3, 0.18, 1.5], "600 K": [0.25, 0.25, 0.2, 1.3], "900 K": [0.25, 0.25, 0.26, 1.1]}, "highest_power_factor_over_relaxation_time_1e10_W_per_m_K2_s": {"300 K": 17, "600 K": 43, "900 K": 66}, "doping_at_that_power_factor_per_cm3": {"300 K": 1e+21, "600 K": 1e+21, "900 K": 1e+21}, "seebeck_coefficient_at_that_power_factor_microvolt_per_K": {"300 K": -46, "600 K": -75, "900 K": -96}, "overlap_of_these_bands_eV": 0.14}, "structure": {"cell": {"a": 16.453, "b": 4.404, "c": 7.574, "beta": 115.76}, "sites": [["Zn", "4i", 0.0398, 0, 0.3827], ["Zn", "4i", 0.2109, 0, 0.547], ["Zn", "4i", 0.3622, 0, 0.0239], ["Sb", "4i", 0.1382, 0, 0.8018], ["Sb", "4i", 0.3894, 0, 0.7106]], "relaxed_in": "r²SCAN+rVV10", "starting_structure": "a calculated one from the Open Quantum Materials Database"}, "ground_state": {"method": "r²SCAN+rVV10", "program": "our DFT code", "energy_above_hull_meV_per_atom": 23, "magnetic_order": "none"}, "notes_on_the_results": {"notes": ["The undoped crystal's own electrons and holes change the coefficient by 10 μV/K or more up to 10¹⁹ per cm³ at 300 K, up to 10¹⁹ at 600 K and up to 10²⁰ at 900 K, and the second set's often at heavier doping and lower temperature too. Those values hang on the overlap, and on giving electrons and holes the same relaxation time. r²SCAN can close a real gap. HSE06 gives these bands no gap.", "The bands have an overlap of 0.14 eV, against an overlap of 0.13 eV without spin–orbit coupling. A narrow gap or an overlap can change much with the method, and these results with it.", "Within 0.3 eV of their bottom, the conduction bands have minima at a point near k = (0.48, 0, 0.02) (2 valleys). Here k is in the reciprocal axes of the conventional cell. Valleys with a barrier of under 15 meV between them count as one.", "If the real crystal has a gap, even HSE06 may leave it too narrow or closed, since the structure was relaxed without one, which can move the bonds that set it.", "The undoped values hang on the overlap, and the coefficient above all on the assumption that electrons and holes have the same relaxation time.", "The highest power factor is sought among the dopings of 10¹⁷ to 10²¹ per cm³ that give the coefficient the carriers' own sign, and leave the Fermi level within 0.5 eV of the overlap. At 300, 600 and 900 K it is still rising at one of those limits. At 300, 600 and 900 K its coefficient is under 100 μV/K in size, so the carriers' own conduction of heat would leave a poor thermoelectric.", "The remaining notes are on the crystal's structure and ground state.", "Only estimates put some other structures of this formula higher, so one may still be lower. They rest partly on stored DFT results in ABINIT's r²SCAN and our DFT code's r²SCAN, shifted by a fit to the scale of our DFT code's r²SCAN+rVV10, and partly on a structure that a learned potential relaxed, and DFT didn't.", "The ground state's bands, in r²SCAN+rVV10, touch or overlap only slightly, and that functional can close a real gap."]}, "run_times": {"this_property": ["Our DFT code, r²SCAN single point, 2 runs (10 atoms): 9 s (45 k-points) and 18 s (160 k-points) on 4 vCPUs (AMD EPYC).", "Our DFT code, r²SCAN single point (10 atoms, 384 k-points): 12 s on 16 vCPUs (AMD EPYC).", "Our DFT code, r²SCAN single point with band energies, 3 runs (10 atoms, 192 k-points): from 6 s (bands at 22 k-points) to 18 s (bands at 282 k-points) on 16 vCPUs (AMD EPYC), summing to 33 s.", "Our DFT code, r²SCAN+SOC single point with band energies, 4 runs (10 atoms, 240 k-points): from 36 s (bands at 50 k-points) to 74 s (bands at 258 k-points) on 16 vCPUs (AMD EPYC), summing to 3.9 min.", "BoltzTraP2, band interpolation and Boltzmann transport (10 atoms, 9 bands, 640 irreducible k-points): 17 s on 4 vCPUs (Intel Xeon).", "BoltzTraP2, band interpolation and search for valleys (10 atoms, 9 bands, 640 irreducible k-points): 14 s on 4 vCPUs (Intel Xeon).", "Together these used 77 vCPU-minutes."]}}